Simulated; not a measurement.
{"material": "amorphous SiO₂/largely crystalline HfO₂ with an oxide layer of 75% Pa and 25% Eu", "family": "dipole layers between amorphous silica and largely crystalline hafnia", "design": {"dopant": "Pa", "codopant": "Eu", "share": 25}, "added_cations_1e14_per_cm2": {"Eu": 1.81, "Pa": 5.44}, "method": "Learned potentials made this structure. NEP89 quenched the two films, and PET-MAD relaxed them, and then, with every mass set to 25 u, melted the middle of the stack at 5000 K, held it at 3200 K for 4.5 ps, cooled it to 1400 K in 9 ps and then to 100 K, and relaxed it. r²SCAN in VASP at 420 eV (PAW, Γ point, dipole correction) then relaxed it for up to 12 steps, towards 0.12 eV/Å. Atoms tagged 0 stayed where the potentials put them, and those tagged 2 moved as one body. A threshold shift is the vacuum step of a blank, which is the same stack with a layer of HfO₂, less this stack's. The learned potential is poor for open 4f shells, so it melted Y in place of Eu, and only the DFT relaxation tells the two apart. There Eu is trivalent, with its 4f electrons held in the core, so their levels are left out of the gap. Our DFT code has no PAW file of Eu, Gd or Yb with 4f in the core, so VASP calculated these cells. The undoped ones are our DFT code's.", "check_against_measurements": "This method missed its check: for six elements, differences between mean shifts were 0.32 V off, where 0.25 was allowed and predicting no change gives 0.44. That supports a large change's direction, and not its size. The other quantities are unchecked. No measured shift was compared for Eu. No measured shift was compared for Pa.", "limits": "There is no silicon channel, gate metal or fixed charge, and the layer was put at the interface by hand. The potentials have no explicit long-range electrostatics. PET-MAD's energies favour large dipoles more than r²SCAN's do, so it probably exaggerates differences between layers. The slab's free faces can set its gap. The melt's height is fixed by an assumed volume for each oxide, which the added thickness mostly repeats.", "note": "This is one small glass. Its step scatters from glass to glass by 0.6 to 1.2 V, depending on the layer, so only the mean of many is a prediction. A state's shares are of its weight inside VASP's PAW spheres, and another division would give other shares.", "zero_of_the_shifts": "The blank only adds HfO₂ to HfO₂, which should shift nothing, yet its vacuum step lies 0.26 ± 0.05 V from that of the stack with no layer, for an unknown cause. So the zero of these shifts is unsure by about that much, and those from the blank were mostly more negative than the measured ones.", "threshold_shift_of_all_cells_V": {"mean": -0.34, "standard_error": 0.055, "cells": 128, "mean_from_the_stack_with_no_layer": -0.075}, "r2SCAN": {"vacuum_step_hafnia_less_silica_eV": -1.638, "slab_gap_eV": 2.716, "highest_filled_state_shares": {"O": 0.9, "Si": 0.01, "Hf": 0.0, "Pa": 0.01, "Eu": 0.09}, "lowest_empty_state_shares": {"O": 0.02, "Si": 0.0, "Hf": 0.02, "Pa": 0.96, "Eu": 0.0}, "threshold_shift_V": 0.299, "largest_force_left_eV_per_angstrom": 0.322, "dopants": {"Eu": {"effective_coordination_number": 5.33, "oxygen_bond_angstrom": 2.305, "share_of_its_oxygens_on_Si": 0.58, "share_of_its_oxygens_on_Hf": 0.25}, "Pa": {"effective_coordination_number": 5.59, "oxygen_bond_angstrom": 2.193, "share_of_its_oxygens_on_Si": 0.22, "share_of_its_oxygens_on_Hf": 0.66}}, "Si_O_Si_bridges": 41, "oxygens_on_one_Si": 14, "O_O_bonds": 0}, "structure_from_the_learned_potentials": {"cell_angstrom": [10.5, 10.5, 30.0], "elements": "O Si O O O O Si O O O Si O O O Si O O Si O Si O Si O O O Si O Si Si O Si Si O O O O Si O O O O O Si O O O O O Si Si Si Si O O O O O O O O Si O O Si Si Si O O Si O Si O Hf O O O Hf Hf Hf O O O Hf Hf O O O Hf Hf O O Hf O O O O Hf O O Hf Hf Hf O O O O O O Hf O Hf O O O O O Hf O Hf Hf O Hf O Hf O O O O O O Hf O Hf O O O O O Hf Hf O O O O O O O Pa Pa O O Pa O O O O O O O Eu O O Pa O Pa O Pa Eu O O", "tags": "10101111011001011011101010001011110111000010000100101010010000010110110022222221112212211212111112211222112221112121212121212121221122121211121111111111111111111111111111", "positions_angstrom": [[7.599, 4.912, 12.465], [9.276, 6.598, 8.93], [2.403, 8.155, 11.021], [2.996, 5.014, 5.212], [4.41, 1.99, 12.976], [9.283, 6.942, 12.772], [0.48, 2.5, 12.414], [10.264, 9.14, 11.702], [1.563, 6.036, 6.943], [8.831, 6.082, 10.368], [9.912, 0.117, 11.122], [9.256, 2.443, 7.497], [2.486, 1.594, 8.937], [4.779, 0.544, 15.774], [8.118, 1.306, 7.386], [8.338, 0.046, 10.796], [1.9, 2.145, 18.165], [5.619, 5.34, 8.484], [3.97, 10.041, 11.822], [3.649, 9.029, 10.544], [1.34, 2.543, 13.749], [3.418, 9.474, 7.466], [4.885, 7.982, 10.361], [8.483, 7.932, 8.411], [10.224, 1.078, 12.383], [4.455, 5.193, 5.915], [5.246, 6.572, 5.553], [1.819, 4.564, 6.28], [9.238, 0.448, 17.222], [4.248, 5.209, 7.573], [5.045, 0.68, 12.289], [1.144, 2.196, 9.614], [4.509, 6.285, 12.477], [1.404, 2.743, 11.113], [0.328, 7.123, 8.876], [6.855, 7.163, 11.676], [9.864, 8.42, 13.124], [6.216, 0.353, 13.444], [0.644, 3.569, 8.784], [4.739, 2.2, 7.63], [10.146, 8.079, 6.502], [4.772, 8.794, 6.891], [8.18, 6.28, 11.818], [6.522, 4.073, 7.964], [7.016, 1.912, 6.352], [3.622, 9.763, 9.069], [6.17, 6.789, 8.011], [5.802, 0.907, 10.859], [5.922, 2.996, 6.873], [5.887, 7.631, 6.638], [7.294, 1.23, 10.422], [8.675, 8.676, 6.986], [5.754, 8.29, 14.011], [8.685, 10.321, 7.034], [0.15, 0.867, 9.837], [0.257, 4.085, 6.177], [2.465, 3.141, 6.801], [9.441, 5.92, 17.057], [2.119, 8.528, 7.32], [7.323, 1.287, 8.801], [10.026, 3.853, 7.63], [3.101, 0.407, 6.734], [5.366, 3.873, 5.613], [5.381, 6.693, 11.166], [0.922, 7.451, 7.382], [8.194, 3.409, 12.602], [7.732, 2.544, 11.304], [9.201, 5.213, 8.031], [1.379, 3.911, 14.62], [5.456, 5.429, 10.09], [3.167, 1.871, 7.481], [7.318, 8.254, 6.148], [9.636, 2.471, 23.258], [8.281, 9.475, 24.718], [3.031, 5.971, 24.728], [8.281, 5.97, 24.72], [9.649, 5.97, 23.251], [6.98, 4.218, 24.357], [9.649, 9.472, 23.25], [4.085, 4.437, 18.924], [1.363, 4.618, 19.592], [6.749, 6.045, 20.952], [1.734, 7.72, 24.358], [6.986, 7.721, 24.35], [6.814, 9.456, 20.909], [8.223, 0.735, 22.768], [5.831, 2.473, 24.786], [5.169, 6.224, 19.451], [7.941, 7.695, 20.694], [2.973, 4.213, 22.777], [1.793, 5.171, 13.762], [1.726, 0.723, 24.365], [6.932, 5.01, 18.709], [1.23, 0.156, 19.892], [4.24, 2.51, 20.915], [9.069, 7.573, 18.941], [7.067, 9.634, 14.829], [0.579, 2.471, 24.788], [5.502, 4.218, 22.973], [3.491, 4.762, 16.916], [8.056, 4.503, 20.54], [4.397, 5.971, 23.256], [0.253, 4.218, 22.975], [5.841, 5.976, 24.778], [4.447, 2.79, 17.031], [6.597, 7.766, 19.012], [2.985, 7.723, 22.774], [5.501, 0.725, 22.974], [4.384, 2.472, 23.265], [9.414, 2.324, 21.048], [7.902, 0.679, 20.624], [9.364, 5.995, 21.063], [5.842, 9.47, 24.78], [9.118, 0.507, 18.926], [5.512, 7.723, 22.962], [4.627, 4.631, 15.102], [6.98, 0.724, 24.357], [4.932, 6.233, 17.156], [4.396, 9.473, 23.258], [10.496, 9.21, 19.292], [3.022, 2.474, 24.746], [0.314, 5.998, 18.561], [8.224, 4.212, 22.769], [2.962, 4.16, 20.702], [0.59, 5.974, 24.782], [2.314, 3.449, 15.857], [3.03, 9.474, 24.73], [1.708, 2.484, 21.009], [0.253, 0.725, 22.974], [2.972, 0.735, 22.779], [5.229, 9.424, 19.5], [4.182, 9.802, 21.146], [1.728, 4.218, 24.364], [8.273, 2.473, 24.737], [4.065, 0.66, 18.89], [0.263, 7.722, 22.965], [4.108, 5.749, 21.138], [8.236, 7.723, 22.764], [2.956, 0.829, 20.664], [7.606, 6.7, 17.458], [6.999, 2.658, 20.452], [0.589, 9.468, 24.781], [7.022, 2.745, 17.02], [1.821, 5.971, 17.122], [6.561, 0.599, 19.021], [3.264, 7.435, 14.878], [0.704, 8.082, 14.009], [0.287, 2.421, 19.38], [5.393, 6.553, 14.833], [7.694, 2.938, 14.097], [8.755, 9.216, 13.962], [1.717, 8.329, 16.042], [9.407, 4.114, 18.951], [6.982, 8.037, 16.172], [9.798, 3.613, 12.49], [10.338, 9.705, 17.254], [1.83, 10.307, 15.313], [9.849, 1.945, 17.009], [1.172, 7.708, 19.048], [2.378, 6.953, 12.798], [7.963, 0.196, 16.32], [2.932, 9.268, 17.299], [8.648, 3.777, 16.228], [4.116, 7.844, 19.34], [3.004, 0.953, 16.629], [7.264, 5.391, 15.784], [5.662, 2.529, 18.746], [5.516, 2.423, 14.711], [9.372, 9.417, 21.027], [10.347, 4.143, 15.21]]}, "structure_after_r2SCAN": {"cell_angstrom": [10.5, 10.5, 30.0], "elements": "O Si O O O O Si O O O Si O O O Si O O Si O Si O Si O O O Si O Si Si O Si Si O O O O Si O O O O O Si O O O O O Si Si Si Si O O O O O O O O Si O O Si Si Si O O Si O Si O Hf O O O Hf Hf Hf O O O Hf Hf O O O Hf Hf O O Hf O O O O Hf O O Hf Hf Hf O O O O O O Hf O Hf O O O O O Hf O Hf Hf O Hf O Hf O O O O O O Hf O Hf O O O O O Hf Hf O O O O O O O Pa Pa O O Pa O O O O O O O Eu O O Pa O Pa O Pa Eu O O", "tags": "10101111011001011011101010001011110111000010000100101010010000010110110022222221112212211212111112211222112221112121212121212121221122121211121111111111111111111111111111", "positions_angstrom": [[7.64, 4.904, 12.405], [9.276, 6.598, 8.93], [2.414, 8.204, 10.913], [2.996, 5.014, 5.212], [4.254, 2.162, 12.85], [9.281, 6.963, 12.788], [0.506, 2.425, 12.378], [10.206, 9.112, 11.627], [1.563, 6.036, 6.943], [8.8, 6.132, 10.369], [9.85, 0.111, 11.076], [9.256, 2.443, 7.497], [2.486, 1.594, 8.937], [4.891, 0.743, 15.591], [8.118, 1.306, 7.386], [8.258, 0.058, 10.818], [1.902, 2.176, 18.04], [5.619, 5.34, 8.484], [3.919, 10.161, 11.774], [3.673, 9.095, 10.532], [1.259, 2.493, 13.788], [3.418, 9.474, 7.466], [4.969, 8.111, 10.389], [8.483, 7.932, 8.411], [10.223, 1.02, 12.363], [4.455, 5.193, 5.915], [5.246, 6.572, 5.553], [1.819, 4.564, 6.28], [9.208, 0.728, 16.922], [4.248, 5.209, 7.573], [4.935, 0.88, 12.156], [1.136, 2.18, 9.595], [4.441, 6.412, 12.433], [1.468, 2.642, 11.109], [0.328, 7.123, 8.876], [6.825, 7.155, 11.803], [9.757, 8.498, 13.09], [6.199, 0.658, 13.226], [0.644, 3.569, 8.784], [4.739, 2.2, 7.63], [10.146, 8.079, 6.502], [4.772, 8.794, 6.891], [8.182, 6.3, 11.825], [6.522, 4.073, 7.964], [7.016, 1.912, 6.352], [3.622, 9.763, 9.069], [6.17, 6.789, 8.011], [5.694, 1.082, 10.729], [5.922, 2.996, 6.873], [5.887, 7.631, 6.638], [7.244, 1.259, 10.401], [8.675, 8.676, 6.986], [5.51, 8.652, 13.824], [8.685, 10.321, 7.034], [0.087, 0.883, 9.804], [0.257, 4.085, 6.177], [2.465, 3.141, 6.801], [9.37, 6.22, 16.767], [2.119, 8.528, 7.32], [7.323, 1.287, 8.801], [10.026, 3.853, 7.63], [3.101, 0.407, 6.734], [5.366, 3.873, 5.613], [5.373, 6.772, 11.145], [0.922, 7.451, 7.382], [8.265, 3.421, 12.516], [7.733, 2.561, 11.262], [9.201, 5.213, 8.031], [1.265, 3.972, 14.48], [5.451, 5.495, 10.095], [3.167, 1.871, 7.481], [7.318, 8.254, 6.148], [9.504, 2.767, 22.869], [8.149, 9.771, 24.329], [2.898, 6.267, 24.339], [8.149, 6.266, 24.33], [9.517, 6.266, 22.862], [6.848, 4.514, 23.968], [9.517, 9.768, 22.86], [4.014, 4.664, 18.595], [1.263, 4.854, 19.217], [6.666, 6.307, 20.598], [1.602, 8.016, 23.969], [6.854, 8.017, 23.96], [6.678, 9.724, 20.556], [8.091, 1.031, 22.379], [5.699, 2.769, 24.397], [5.074, 6.484, 19.1], [7.79, 7.991, 20.352], [2.841, 4.509, 22.388], [1.75, 5.084, 13.477], [1.594, 1.019, 23.976], [6.911, 5.301, 18.372], [1.12, 0.322, 19.702], [4.13, 2.801, 20.558], [8.969, 7.867, 18.644], [6.901, 9.915, 14.625], [0.447, 2.767, 24.398], [5.37, 4.514, 22.584], [3.411, 5.008, 16.612], [7.966, 4.765, 20.18], [4.265, 6.267, 22.866], [0.121, 4.514, 22.586], [5.709, 6.272, 24.389], [4.342, 3.024, 16.695], [6.486, 8.048, 18.664], [2.853, 8.019, 22.384], [5.368, 1.021, 22.584], [4.252, 2.768, 22.875], [9.29, 2.648, 20.685], [7.788, 0.945, 20.284], [9.298, 6.251, 20.645], [5.71, 9.766, 24.39], [9.066, 0.77, 18.627], [5.38, 8.019, 22.572], [4.501, 4.915, 14.864], [6.847, 1.02, 23.968], [4.848, 6.49, 16.912], [4.264, 9.769, 22.868], [10.362, 9.513, 18.991], [2.89, 2.77, 24.357], [0.161, 6.27, 18.294], [8.091, 4.508, 22.38], [2.86, 4.431, 20.346], [0.457, 6.27, 24.393], [2.156, 3.626, 15.785], [2.898, 9.77, 24.34], [1.584, 2.771, 20.675], [0.121, 1.021, 22.585], [2.84, 1.031, 22.39], [5.11, 9.689, 19.138], [4.063, 10.113, 20.76], [1.596, 4.514, 23.975], [8.141, 2.769, 24.348], [4.052, 0.969, 18.544], [0.131, 8.018, 22.576], [3.999, 6.005, 20.767], [8.104, 8.019, 22.375], [2.834, 1.126, 20.278], [7.525, 6.997, 17.179], [6.896, 2.935, 20.095], [0.457, 9.764, 24.392], [6.928, 2.975, 16.783], [1.717, 6.205, 16.847], [6.502, 0.858, 18.706], [3.146, 7.52, 14.785], [0.582, 8.227, 14.03], [0.202, 2.704, 19.058], [5.325, 6.848, 14.604], [7.79, 3.026, 14.043], [8.569, 9.312, 13.78], [1.689, 8.475, 16.016], [9.329, 4.367, 18.557], [6.838, 8.289, 15.901], [9.86, 3.579, 12.346], [10.318, 10.002, 16.973], [1.799, 10.417, 15.159], [9.818, 2.232, 16.769], [1.036, 8.056, 18.418], [2.202, 7.019, 12.688], [7.931, 0.439, 16.05], [3.059, 9.577, 17.062], [8.555, 4.086, 16.064], [4.026, 8.087, 19.083], [2.999, 1.147, 16.317], [7.179, 5.656, 15.544], [5.544, 2.754, 18.437], [5.509, 2.75, 14.524], [9.211, 9.703, 20.688], [10.25, 4.328, 15.0]]}, "run_times": ["melt and quench of 2 cells with the learned potential PET-MAD, 64 runs (170 atoms): 2,748 to 5,863 s each on 4 vCPUs (AMD EPYC, Intel Xeon).", "r²SCAN relaxation in VASP, 128 runs (170 atoms): 1,240 to 6,112 s each on 16 vCPUs (AMD EPYC, Intel Xeon).", "HSE06 single point in VASP, 4 runs (170 atoms): 1,778 to 3,280 s each on 16 vCPUs (AMD EPYC)."]}